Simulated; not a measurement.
{"formula": "Cs5PtAu2", "space_group": "Pbam", "property": "electric field gradients and quadrupole couplings", "method": {"name": "r²SCAN", "program": "dft", "known_error": "These runs use's own PAW data, which differ from the ground state's."}, "notes": ["The gradients are for atoms at rest. Vzz is the tensor's principal value of largest size. A coupling is the size of eQVzz/h, for the isotope's tabulated quadrupole moment Q (Stone, IAEA, INDC(NDS)-0833, 2021). A site's number counts its element's sites in the structure's order.", "Spin–orbit coupling is left out, which can move the gradients at and beside Pt and Au. In our tests it moved some heavy elements' by next to nothing, and Bi's in Bi₂Se₃ by over half.", "We haven't compared a gradient at Pt with measurement, so the known error doesn't cover it."], "caution": "Some of these results are doubtful; see the notes after them.", "values": {"sites": {"Cs1": {"Vzz_1e21_V_per_m2": 6.96, "asymmetry": 0.13, "isotope": "133Cs", "quadrupole_coupling_size_MHz": 0.577, "highest_NQR_line_MHz": 0.124}, "Cs2": {"Vzz_1e21_V_per_m2": -1.19, "asymmetry": 0.33, "isotope": "133Cs", "quadrupole_coupling_size_MHz": 0.098, "highest_NQR_line_MHz": 0.021}, "Cs3": {"Vzz_1e21_V_per_m2": 4.27, "asymmetry": 0.15, "isotope": "133Cs", "quadrupole_coupling_size_MHz": 0.354, "highest_NQR_line_MHz": 0.076}, "Pt": {"Vzz_1e21_V_per_m2": 2.87, "asymmetry": 0.68}, "Au": {"Vzz_1e21_V_per_m2": 1.96, "asymmetry": 0.53, "Vzz_axis": "at 55° to its shortest bond (to Cs)", "isotope": "197Au", "quadrupole_coupling_size_MHz": 25.9, "highest_NQR_line_MHz": 13.5}}}, "structure": {"cell": {"a": 9.142, "b": 14.753, "c": 5.383}, "sites": [["Cs", "2a", 0, 0, 0], ["Cs", "4g", 0.1573, 0.2977, 0], ["Cs", "4h", 0.1742, 0.583, 0.5], ["Pt", "2c", 0, 0.5, 0], ["Au", "4h", 0.0579, 0.8327, 0.5]], "relaxed_in": "r²SCAN", "starting_structure": "a calculated one from the Alexandria database"}, "ground_state": {"method": "r²SCAN", "program": "dft", "energy_above_hull_meV_per_atom": null, "magnetic_order": "none"}, "notes_on_the_results": {"notes": ["At Au, a coarser mesh of k-points changes the gradient by 14%.", "By Löwdin's projections in the DFT code, Au's d orbitals hold 9.82 electrons, and dxy + dx²−y² − (dxz + dyz)/2 − dz² is 0.00, with z along the axis of Vzz. These counts move charge from anions to cations, so they compare only between sites with like neighbours, and to about 0.03 electron. A positive imbalance makes Vzz more positive, but uneven p orbitals, which aren't counted, often outweigh it.", "The gradient at Pt is what is left of large parts that cancel.", "The gradient at Au is less sure than the known error says. Those of linear gold(I) were 11 to 38% too small, and those of square-planar gold(III) up to 1.9 mm/s off, most of all where the measured one is near zero.", "At Cs1, Cs2, Cs3 and Pt, a coarser mesh of k-points may change the gradient by up to a quarter, or by 0.04 × 10²¹ V/m² where it is small.", "The remaining notes are on the crystal's structure and ground state.", "We don't give the energy above the hull, which is in doubt."]}, "run_times": {"this_property": ["r²SCAN single point with electric field gradients (16 atoms, 270 k-points): 4.1 min on 4 vCPUs (Intel Xeon).", "r²SCAN single point with electric field gradients on a coarser k-mesh as a check (16 atoms, 120 k-points): 1.9 min on 4 vCPUs (Intel Xeon).", "r²SCAN single point (16 atoms, 120 k-points): 43 s on 16 vCPUs (Intel Xeon).", "Together these used 36 vCPU-minutes."]}}